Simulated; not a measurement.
{"subject": "Segregation of Mg in place of Si to the coincidence interface of Si-terminated CoSi2(111) with N-terminated WC-type TaN(0001)", "series": ["Guests in place of Si at the coincidence interface of Si-terminated CoSi2(111) with N-terminated WC-type TaN(0001), in which the guest changes", "Mg in place of Si at the interfaces of CoSi2 (fluorite), in which the other material or the faces that meet changes"], "method": "Plane-wave PAW r²SCAN, at a cutoff of 510 eV, with no spin–orbit coupling, zero-point energy or entropy. The periodic cell has 189 sites and one guest for every 0.86 nm² of the interface, 9.9 Å from its images. Its size is fixed, and its second interface, whose atoms are held, is 15.2 Å away across the CoSi2. The learned potential PET-MAD proposed forms at the interface from 83 starts. r²SCAN relaxed 7 of those forms, mostly the likeliest to be lowest. The perfect crystal, in a cell of 96 sites, was searched likewise. Throughout, the perfect crystal included, the guest replaces one Si atom. It may prefer another sort of site, which isn't compared here. A guest beside a vacancy wasn't tried, and a large one may lie lower there. Nor was it tried on the sites of the TaN or inside that, where it may lie lower. Relaxations ran to 0.015 eV/Å, looser than the program's default, on 4 k-points with a Gaussian smearing of 0.25 eV. Each energy is a single point on 28 k-points, at a smearing of 0.15 eV, with a search for lower electronic states, extrapolated to no smearing. In those the program solves a few k-points and interpolates to the rest, which isn't its default, and the search's trials take a coarser mesh. The other cells' meshes are about as dense. The other methods are such single points on r²SCAN's lowest structures, scaled to their own volume of CoSi2: PBEsol (480 eV, lengths × 0.9993) and RPBE (480 eV, lengths × 1.0144). Neighbours are an element's atoms up to 1.25 times as far as its nearest. A segregation energy is a form's energy less that of the guest's lowest form in the perfect crystal, so a negative one means that the interface binds it. Whether the guest would dissolve or precipitate isn't tested.", "known_errors": "In our tests on 6 cases at interfaces, twice the area moved the lowest segregation energy by 0.04 eV on average (8% of the mean size, and at most 0.11 eV), and the change in the work of separation by 0.07 eV on average (8% of the mean size, and at most 0.18 eV). Harder searches on other potentials found a form over 0.05 eV lower, in the bulk or at the interface, in none of 20 random cases, and on the faces in 4 of 20. None of those tests had a compound wire or SiO2. ", "lab_check": "Too few measurements could be compared to pass or fail our segregation energies at interfaces. Against the only one, a loosely measured enthalpy at Al's interface with Al₂O₃, r²SCAN bound the guest too weakly, by 57% of the measured size.", "clean_interface": {"method": "r²SCAN", "surface_cells_of_wire_and_partner": [7, 12], "angle_between_their_shortest_lattice_vectors_deg": 10.9, "wire_strain_percent": 0, "partner_principal_strains_percent": [-2.2, -2.2], "wire_thickness_A": 15.2, "partner_thickness_A": 9.9, "wire_atoms_in_a_full_layer": 21, "wire_atoms_added_at_the_interface": 0, "wires_outer_layers": [{"atoms": 21, "spacing_from_the_partners_first_layer_A": 2.14}], "pairs_across_the_interface": {"Co-N": {"shortest_A": 2.03, "within_2.36_A": {"pairs_per_nm2": 7.0, "mean_A": 2.12}}, "Co-Ta": {"shortest_A": 3.08, "within_3.55_A": {"pairs_per_nm2": 3.5, "mean_A": 3.29}}, "Si-N": {"shortest_A": 1.7, "within_2.18_A": {"pairs_per_nm2": 14.0, "mean_A": 1.8}}, "Si-Ta": {"shortest_A": 2.53, "within_3.37_A": {"pairs_per_nm2": 12.8, "mean_A": 3.0}}}, "a_layer_of_the_wire": "It has 3 planes, over which its values are means. The outermost plane is 1.38 Å from the partner's first layer.", "work_of_parting_one_layer_within_the_wire_J_m2": 3.07, "found_by": "learned potentials' searches over translations and the number of the wire's formula units, with the lowest forms relaxed in r²SCAN. The orientation and termination were chosen, and the interface was kept sharp."}, "in_the_perfect_crystal": [{"form": "in place of Si", "r²SCAN": {"site_without_the_guest": {"neighbours": "4 Co at a mean 2.30 Å and 6 Si at a mean 2.66 Å", "Voronoi_volume_A3": 13.5}, "guest_to_neighbours_A": {"Co": [2.41, 2.41, 2.41, 2.41], "Si": [2.69, 2.69, 2.69, 2.69, 2.69, 2.69]}, "guest_Voronoi_volume_A3": 14.6, "largest_move_of_the_host_A": 0.11, "guest_Bader_charge_e": 1.59}}], "at_the_interface": [{"form": "in place of Si, 0.6 Å from the plane", "such_places_per_nm2": 1.17, "r²SCAN": {"site_without_the_guest": {"neighbours": "2 N at a mean 1.79 Å and 3 Co at a mean 2.33 Å", "Voronoi_volume_A3": 10.1}, "guest_off_that_site_A": 0.38, "guest_to_neighbours_A": {"N": [1.98, 2.0, 2.18], "Co": [2.44, 2.5, 2.57], "Si": [2.64, 2.69, 2.86, 3.11]}, "guest_Voronoi_volume_A3": 11.4, "largest_move_of_the_host_A": 0.49, "guest_Bader_charge_e": 1.67, "segregation_energy_eV": -1.3}}, {"form": "in place of Si, 0.5 Å from the plane", "such_places_per_nm2": 1.17, "r²SCAN": {"site_without_the_guest": {"neighbours": "1 N at a mean 1.72 Å and 3 Co at a mean 2.30 Å", "Voronoi_volume_A3": 11.5}, "guest_off_that_site_A": 0.94, "guest_to_neighbours_A": {"N": [1.94, 2.07, 2.22], "Co": [2.37, 2.45, 2.58], "Si": [2.65, 2.82, 2.93, 3.2, 3.27]}, "guest_Voronoi_volume_A3": 11.6, "largest_move_of_the_host_A": 0.81, "guest_Bader_charge_e": 1.66, "segregation_energy_eV": -1.23}}, {"form": "in place of Si, 2.1 Å from the plane", "such_places_per_nm2": 1.17, "r²SCAN": {"site_without_the_guest": {"neighbours": "4 Co at a mean 2.36 Å, 5 Si at a mean 2.60 Å and 4 N at a mean 3.46 Å", "Voronoi_volume_A3": 13.2}, "guest_off_that_site_A": 0.35, "guest_to_neighbours_A": {"Co": [2.54, 2.6, 2.63, 2.69], "Si": [2.61, 2.62, 2.64, 2.67, 2.7, 2.85], "N": [2.8, 3.47]}, "guest_Voronoi_volume_A3": 14.7, "largest_move_of_the_host_A": 0.63, "guest_Bader_charge_e": 1.61, "segregation_energy_eV": -1.07}}, {"form": "in place of Si, 0.3 Å from the plane (the tightest site)", "such_places_per_nm2": 1.17, "r²SCAN": {"site_without_the_guest": {"neighbours": "3 N at a mean 1.81 Å and 2 Co at a mean 2.28 Å", "Voronoi_volume_A3": 9.5}, "guest_to_neighbours_A": {"N": [1.93, 2.03, 2.09], "Co": [2.35, 2.39, 2.68], "Si": [2.66, 2.7, 2.72]}, "guest_Voronoi_volume_A3": 10.9, "largest_move_of_the_host_A": 0.18, "guest_Bader_charge_e": 1.66, "segregation_energy_eV": -1.04}}, {"form": "in place of Si, 2.1 Å from the plane (the roomiest site)", "such_places_per_nm2": 1.17, "r²SCAN": {"site_without_the_guest": {"neighbours": "4 Co at a mean 2.36 Å, 6 Si at a mean 2.74 Å and 3 N at a mean 3.32 Å", "Voronoi_volume_A3": 13.8}, "guest_to_neighbours_A": {"Co": [2.55, 2.55, 2.55, 2.56], "Si": [2.67, 2.71, 2.73, 2.78, 2.89, 2.94], "N": [2.68]}, "guest_Voronoi_volume_A3": 15.3, "largest_move_of_the_host_A": 0.36, "guest_Bader_charge_e": 1.61, "segregation_energy_eV": -1.02}}, {"form": "in place of Si, 0.6 Å from the plane", "such_places_per_nm2": 1.17, "r²SCAN": {"site_without_the_guest": {"neighbours": "1 N at a mean 1.71 Å and 3 Co at a mean 2.29 Å", "Voronoi_volume_A3": 11.7}, "guest_off_that_site_A": 0.87, "guest_to_neighbours_A": {"N": [1.97, 2.22], "Co": [2.57, 2.72, 2.78], "Si": [2.66, 2.67, 2.87, 3.06, 3.22]}, "guest_Voronoi_volume_A3": 12.7, "largest_move_of_the_host_A": 1.16, "guest_Bader_charge_e": 1.66, "segregation_energy_eV": -0.88}}], "lowest_form": {"segregation_energy_eV": {"r²SCAN": -1.3, "PBEsol": -1.11, "RPBE": -1.16}, "agreement": "The methods agree on the sign. In r²SCAN, PBEsol and RPBE the interface binds the guest. They span 0.19 eV, or 15% of the largest."}, "cohesion": {"method": "The cell is parted between its two materials by 13 Å of vacuum, with a dipole correction, and relaxed. The change in the work of separation is the guest's energy on the faces less that in its lowest form at the interface (Rice and Wang's measure), so a positive one strengthens it and a negative one embrittles it. This is ideal brittle parting, with no plasticity, and it matters only as far as the guest gathers there. r²SCAN relaxed 3 of the potential's forms on the faces. The two materials stay joined at the cell's second interface.", "lab_check": "This sort missed its lab check, of the sign of a guest's effect on adhesion. With the guest in the lowest form that counted on either face, r²SCAN (in some cases r²SCAN+rVV10) had the right sign in 12 of 13 cases where it lowers a measured adhesion, and in 6 of 11 where it raises one (3 of 11 before we found values on oxides' faces unsound, and stopped counting them). With the guest kept on the wire's face those were 9 of 13 and 9 of 11. Most of the measurements are loose, and a bare face can be far more reactive than a real one.", "doubts": ["Some of these results are doubtful; see the notes after them."], "with_the_guest_on_the_face_of_the_wire": {"form": "in place of Si, 0.7 Å beyond the outermost plane of the face of CoSi2", "r²SCAN": {"site_without_the_guest": {"neighbours": "3 Co at a mean 2.27 Å and 3 Si at a mean 2.59 Å"}, "guest_off_that_site_A": 0.72, "guest_to_neighbours_A": {"Co": [2.56, 2.56, 2.56], "Si": [3.08, 3.08, 3.09, 3.78, 3.78, 3.79, 3.8, 3.8, 3.81]}, "largest_move_of_the_host_A": 0.07, "guest_Bader_charge_e": 1.38, "change_in_work_function_eV": -0.65, "segregation_energy_eV": -1.01}, "change_in_work_of_separation_eV_per_guest": {"r²SCAN": 0.29, "PBEsol": 0.1, "RPBE": 0.36}}, "with_the_guest_on_the_face_of_the_other_material": {"form": "1.3 Å beyond the outermost plane of the face of TaN, with one Si site left empty on the other face", "r²SCAN": {"site_without_the_guest": {"neighbours": "3 Co at a mean 2.27 Å and 3 Si at a mean 2.59 Å"}, "guest_to_neighbours_A": {"N": [2.0, 2.0, 2.0]}, "largest_move_of_the_host_A": 0.11, "guest_Bader_charge_e": 1.72, "change_in_work_function_eV": -2.09}}, "notes_on_the_results": {"doubts": ["The clean CoSi2 parts more easily within itself, so this isn't where the joint would break, and its own atoms may also gain by staying on the other face.", "So its faces are metastable, and the value of a guest that disturbs them is unsure by up to about 1.6 eV."]}}, "structure": {"about": "The lowest form at the interface, relaxed in r²SCAN, in Å, from the guest outwards. The interface is normal to z.", "cell": [[9.396, 3.255, 0.0], [-7.517, 6.51, 0.0], [-0.775, 0.227, 25.058]], "atoms": "Mg 0.00 0.00 0.00; N -1.14 1.12 1.17; N -0.12 -1.63 1.15; N 1.82 0.60 1.06; Co 1.83 1.23 -1.05; Co -0.11 -2.29 -1.00; Co -2.19 1.21 -0.58; Si 1.59 -0.96 -1.88; Si -0.34 2.05 -1.70; Si -2.07 -1.11 -1.63; Ta -1.41 -0.51 2.45; Ta 0.50 1.68 2.46; Ta 1.43 -1.03 2.47; Si 3.08 -0.37 0.22; N -3.13 -1.01 1.16; N 2.76 -2.00 1.13; Si 1.21 3.37 -0.44; N 0.86 3.34 1.23; Si 1.64 1.16 -3.30; Si -0.20 -2.12 -3.30; Si -2.16 1.11 -3.13; Co 3.08 -2.35 -0.86; Ta -2.31 2.19 2.48; Ta -0.42 -3.18 2.48; Si -2.00 -3.55 -0.45; Si -2.23 3.46 -0.40; Si 1.38 -3.90 -0.33; N -0.12 -1.57 3.96; N -1.06 1.13 3.96; Ta 3.31 1.20 2.54; N -3.92 1.53 1.21; N 1.75 0.61 3.97; Si -4.42 0.09 0.17; Co -3.82 -2.23 -0.40; N -1.98 -3.78 1.24; N -2.00 3.85 1.25; Co 1.66 -0.99 -4.09; Si 3.86 1.75 -1.64; Co -0.29 2.26 -3.95; Co -2.11 -1.02 -3.94; N 4.49 0.11 1.14; Co -0.51 4.34 -1.63; Si -0.25 0.08 -4.80; Si -0.31 -4.40 -2.00; Si -4.09 2.03 -1.74; Ta -3.29 -2.65 2.48; Ta -4.19 0.05 2.67; Ta -0.44 4.39 2.50; N -2.93 -1.05 4.01; Si 3.45 -2.15 -3.20; Ta 4.29 -1.56 2.52; N 0.82 3.31 3.98; N 2.71 -2.10 3.97; Si 5.10 -0.94 -1.62; Si -3.89 -2.13 -3.27; Ta -1.36 -0.48 5.41; Ta 1.45 -1.02 5.38; Ta 0.51 1.69 5.41; Co 3.59 2.23 -3.89; N -2.00 -3.74 3.96; N -3.86 1.70 4.02; N -5.70 -0.42 1.32; N -1.99 3.84 3.98; Si 3.55 0.07 -4.80; Co -0.17 -4.23 -4.25; Si 1.72 -3.13 -4.89; Co -3.94 2.24 -4.03; N 4.58 0.08 3.99; Si 1.70 3.26 -4.87; Si -2.10 -3.13 -4.88; Si -3.95 0.07 -4.82; Si -2.14 3.33 -4.86; Co -6.09 0.62 -1.39; Ta -0.43 -3.20 5.39; Ta -2.30 2.23 5.43; Ta -5.08 2.81 2.48; Ta 3.33 1.15 5.44; Si 1.65 -1.00 -6.38; Si -0.24 2.26 -6.33; Co 5.40 -1.04 -3.87; Si -2.12 -1.01 -6.32; Ta -3.24 -2.66 5.41; Ta -4.18 0.06 5.47; Si -5.85 1.21 -3.51; Ta -0.43 4.39 5.42; N -0.11 -1.57 6.82; N -1.04 1.13 6.87; N -5.76 -0.47 4.05; Ta 4.27 -1.57 5.41; Co -0.25 0.09 -7.07; N 1.78 0.62 6.84; N -6.64 2.24 1.26; Ta -7.00 0.62 2.53; N -2.91 -1.03 6.86; Si 3.54 2.24 -6.30; N 2.71 -2.11 6.80; N 0.82 3.33 6.88; Si -0.21 -4.26 -6.50; Si -3.97 2.27 -6.36; Co 3.55 0.09 -7.08; Ta -5.12 2.78 5.40; Co 1.68 -3.16 -7.18; Co 1.66 3.31 -7.13; N -3.86 1.67 6.85; N -1.99 -3.75 6.84; N -6.67 2.24 3.98; Co -2.13 -3.19 -7.14; Si 1.65 1.14 -7.85; N -2.00 3.85 6.87; Co -4.00 0.08 -7.09; Si -0.24 -2.09 -7.88; Co -2.10 3.38 -7.14; Si -2.13 1.18 -7.83; N 4.58 0.06 6.86; Si 5.40 -1.00 -6.29; Ta 1.48 -0.99 8.24; Ta -1.33 -0.53 8.36; Si 7.40 -2.04 -3.72; Ta 0.53 1.70 8.35; Ta -7.01 0.61 5.44; Ta -0.45 -3.18 8.30; Si 3.54 -2.06 -7.94; Ta -2.31 2.18 8.36; N -5.75 -0.47 6.89; Si -3.99 -2.08 -7.88; Ta 3.38 1.17 8.36; Ta -3.24 -2.66 8.28; Ta -4.16 0.03 8.36; Si -0.25 0.04 -9.35; Ta -0.46 4.40 8.36; Ta 4.25 -1.57 8.34; N -1.03 1.11 9.61; N 1.82 0.59 9.57; N 0.04 -1.57 9.68; N -6.70 2.24 6.83; Si -5.86 1.16 -7.93; Si 3.55 0.09 -9.39; Ta -5.11 2.74 8.25; Si 1.64 -3.14 -9.46; N 2.63 -2.15 9.52; Si 1.67 3.36 -9.42; Si -2.13 -3.20 -9.42; N 0.82 3.34 9.61; N -2.90 -1.11 9.73; Si -4.04 0.09 -9.39; Si -2.16 3.40 -9.42; Co 1.66 1.14 -10.14; Co -0.28 -2.10 -10.17; Co -2.17 1.17 -10.11; N -2.06 3.79 9.61; N -1.99 -3.70 9.71; N -3.98 1.67 9.71; N 4.66 0.05 9.68; Si -0.26 2.18 -10.59; Si 1.25 -2.67 10.50; Ta -6.99 0.65 8.37; Si 7.29 -2.09 -7.96; Co 3.50 -2.04 -10.28; Si 1.59 -1.00 -11.00; Si -2.13 -0.96 -10.95; N -5.75 -0.42 9.76; Si -1.04 0.74 11.27; Si 2.46 0.42 11.16; Si -3.08 -2.74 10.79; Co 5.41 1.18 -10.18; Si 3.53 2.28 -10.94; Co 0.57 -0.84 11.75; Si -0.20 -4.23 -11.06; Co -5.88 1.21 -10.26; Si 0.84 3.59 11.30; Si -4.71 0.46 10.94; Si -4.00 2.30 -11.01; N -6.70 2.35 9.63; Co -2.86 -0.69 11.71; Si -2.67 3.70 11.22; Co -1.05 -3.86 11.57; Si 5.36 -0.93 -11.05; Co 2.82 2.54 11.86; Co 4.50 -0.49 11.62; Si -0.37 -2.09 -12.38; Si 1.66 1.22 -12.40; Si -2.10 1.22 -12.38; Co -0.97 2.76 12.37; Co 7.28 -2.09 -10.35; Co -4.60 2.57 11.76; Si 2.69 -1.76 12.49; Si -3.95 -1.93 -12.42; Si 6.47 -1.50 12.48; Si -6.63 1.53 12.50"}, "run_times": ["relaxations with the learned potential PET-MAD, which propose the guest's sites, 3 runs (96 to 189 atoms): 95 to 966 s each on 16 vCPUs (AMD EPYC, Intel Xeon).", "r²SCAN relaxation, 15 runs (96 to 189 atoms): 70 to 1,604 s each on 8 vCPUs (AMD EPYC, AMD EPYC 9755, Intel Xeon, Intel Xeon 6975P-C).", "r²SCAN single point, with a search for lower electronic states, in the DFT code, 2 runs (96 atoms): 477 to 619 s each on 8 vCPUs (AMD EPYC).", "PBEsol stresses of the perfect crystal, for its lattice, in the DFT code (3 atoms): 6 s on 16 vCPUs (AMD EPYC).", "PBEsol single point, with a search for lower electronic states, in the DFT code, 2 runs (96 atoms): 207 to 275 s each on 8 vCPUs (AMD EPYC, Intel Xeon).", "RPBE stresses of the perfect crystal, for its lattice, in the DFT code (3 atoms): 6 s on 16 vCPUs (AMD EPYC).", "RPBE single point, with a search for lower electronic states, in the DFT code, 2 runs (96 atoms): 225 to 403 s each on 8 vCPUs (AMD EPYC, AMD EPYC 9755).", "r²SCAN single point, with a search for lower electronic states, in the DFT code (189 atoms): 3,521 s on 16 vCPUs (Intel Xeon).", "r²SCAN single point, with a search for lower electronic states, in the DFT code, 8 runs (189 atoms): 73 to 348 s each on one H100.", "PBEsol single point, with a search for lower electronic states, in the DFT code, 3 runs (189 atoms): 28 to 51 s each on one H100.", "PBEsol single point, with a search for lower electronic states, in the DFT code, 2 runs (189 atoms): 30 to 63 s each on one H200.", "RPBE single point, with a search for lower electronic states, in the DFT code, 3 runs (189 atoms): 37 to 86 s each on one H100.", "RPBE single point, with a search for lower electronic states, in the DFT code, 2 runs (189 atoms): 41 to 115 s each on one H200.", "r²SCAN relaxation (189 atoms): 17 s on one H200.", "r²SCAN relaxation, 4 runs (189 atoms): 20 to 29 s each on one H100.", "r²SCAN single point, with a search for lower electronic states, in the DFT code (189 atoms): 285 s on one H200."]}